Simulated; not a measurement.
{"formula": "Li3WF7", "space_group": "R3m", "property": "relaxed structure and formation energy", "method": {"name": "r²SCAN+U (U = 3 eV on W)", "program": "dft", "known_error": "On oxides and halides with a U in our tests, it missed measured formation enthalpies by 0.03 eV per atom and volumes by 1% on average. Its competing phases and elements may have used any of our builds. Put on one zero, their energies agreed within 0.13 meV per atom in nine of ten, but about one magnetic run in fifty ended in another state."}, "notes": ["A learned potential took the relaxation's first steps, and DFT finished it. No distortion of lower symmetry was looked for, except any that an order of spins or orbitals brings, so the crystal may be unstable against one.", "The values with spin–orbit coupling rest on a further run, with no atom moved and the spins started along c. All the others leave it out.", "The hull is built from a list of measured and predicted phases of these elements, in the same method. Most of those were relaxed by a learned potential and then loosely by DFT, which in a few left the potential's cell as it was.", "The energies of the metals with a U, and of O₂, F₂ and Cl₂, each have a shift that is fitted to measured formation enthalpies.", "In our tests on fluorides of Cr and Co, the method favoured the metal's higher valence by about 0.2 eV per metal atom, which bears on the energy above the hull.", "A label such as F1 counts that element's sites, in the structure's order.", "The formation energy is relative to bcc Li, W's fitted energy and F₂'s fitted energy.", "Our list of phases has no other structure of this formula, so none was compared.", "The formation energy isn't corrected for spin–orbit coupling.", "The gap in r²SCAN+U may be too narrow, but a U on Mo or W can also open a gap in a crystal that is really a metal.", "The magnetic orders were compared without spin–orbit coupling, which is strong on W, and can change which is lowest.", "r²SCAN+U can choose the wrong magnetic order, or give one to a crystal that really has none."], "caution": "Some of these results are doubtful; see the notes after them.", "values": {"formation_energy_eV_per_atom": -2.945, "energy_above_hull_meV_per_atom": 55, "band_gap_eV": 3.53, "gap_is_direct": false, "least_direct_gap_eV": 3.56, "density_g_per_cm3": 4.3, "volume_Å3_per_atom": 11.85, "magnetic_order": "ferromagnetic", "kind_of_order_is_decided_in_this_method": false, "net_moment_μB_per_formula_unit": 2.0, "band_gap_with_spin_orbit_eV": 3.44, "dimensions_of_bonding": 3, "is_polar": true, "nearest_neighbours_Å": {"Li–F": 1.81, "W–F": 1.98}, "neighbours": {"Li": "5 F (3 at 1.81 to 1.93 and 2 at 2.27 Å)", "W": "7 F (3 at 1.98 and 4 at 2.07 Å)", "F1": "3 Li at 1.89 Å and 1 W at 2.07 Å", "F2": "3 Li (1 at 1.93 and 2 at 2.27 Å) and 1 W at 2.07 Å", "F3": "1 Li at 1.81 Å and 1 W at 1.98 Å"}, "shortest_distances_of_other_pairs_Å": {"Li–W": 3.14, "Li–Li": 3.16}, "lowest_mixture_of_other_formulas": [{"formula": "Li2WF6", "space_group": "P4_2/mnm", "share_of_atoms": 0.818, "formation_energy_eV_per_atom": -2.96, "structure_is_by_analogy": true}, {"formula": "LiF", "space_group": "Fm-3m", "share_of_atoms": 0.182, "formation_energy_eV_per_atom": -3.182, "structure_is_from": "the Materials Project"}], "energy_above_that_mixture_meV_per_atom": 55}, "structure": {"cell": {"a": 7.524, "c": 7.976}, "sites": [["Li", "9b", 0.1399, 0.8601, 0], ["W", "3a", 0, 0, 0.6787], ["F", "3a", 0, 0, 0.9382], ["F", "9b", 0.1515, 0.8485, 0.7588], ["F", "9b", 0.2139, 0.7861, 0.1925]], "relaxed_in": "r²SCAN+U (U = 3 eV on W)", "before_relaxation": {"source": "a calculated one from the Alexandria database", "space_group": "R3m", "cell": {"a": 7.725, "c": 8.122}, "sites": [["Li", "9b", 0.139, 0.861, 0], ["W", "3a", 0, 0, 0.6764], ["F", "3a", 0, 0, 0.9396], ["F", "9b", 0.1495, 0.8505, 0.7596], ["F", "9b", 0.2138, 0.7862, 0.1905]]}}, "notes_on_the_results": {"notes": ["The lowest orders that were compared lie within 1 meV per magnetic atom of each other, so in this method the crystal would order only below about 10 K, if at all, unless other pairs of spins couple more strongly.", "Through its 5 F, Li shares edges with 2 Li and 1 W, and corners with 4 Li (Li–F–Li 112°) and 3 W. Through its 7 F, W shares edges with 3 Li, and corners with 9 Li.", "The magnetic order is undecided, since the lowest states are too close to rank with confidence.", "The gap depends on the order: in r²SCAN+U and on the same k-points, another state, with opposed spins and no net moment, has a gap that is 0.15 eV wider.", "Occupations of the d shells' natural orbitals, out of 1 for each spin, with U = 3 eV on W: W, majority 0.98 × 2, 0.26 × 2, 0.22 and minority 0.24 × 2, 0.20, 0.13 × 2.", "The electrons with a U may settle in several states, and this is the lowest that a search found in this cell.", "The band gap is indirect, from the zone-boundary point k = (0.5, 0.5, 0) to the zone-boundary point k = (0, 1, 0.5). Both edges of the gap belong to the majority spin. The least direct gap within one spin lies at the zone-boundary point k = (0, 1, 0.5). Here k is in the reciprocal axes of the conventional cell."]}, "run_times": {"relaxation_and_ground_state": ["The learned potential PET-MAD, first guess at the structure, which DFT may not use (11 atoms): 15 s on 4 vCPUs (AMD EPYC).", "r²SCAN+U single point, 12 runs (spin-polarised): from 8 s (11 atoms, 54 k-points, light settings) to 45 s (44 atoms, 16 k-points, light settings) on 4 vCPUs (Intel Xeon), summing to 4.4 min.", "r²SCAN+U single point, 2 runs (spin-polarised): 20 s (22 atoms, 216 k-points) and 60 s (44 atoms, 108 k-points) on 16 vCPUs (Intel Xeon).", "r²SCAN+U search for the lowest filling of the orbitals, 2 runs (11 atoms, 3×3×3 k-mesh, spin-polarised, light settings): 7 to 16 s each on 4 vCPUs (Intel Xeon).", "r²SCAN+U relaxation (11 atoms, 108 k-points, spin-polarised, 7 steps): 10 s on 16 vCPUs (Intel Xeon).", "r²SCAN+U single point (11 atoms, 54 k-points, light settings): 8 s on 4 vCPUs (Intel Xeon).", "r²SCAN+U single point with band energies (11 atoms, 432 k-points, bands at 60 k-points, spin-polarised): 23 s on 16 vCPUs (Intel Xeon).", "r²SCAN+U single point with band energies, 2 runs (11 atoms, spin-polarised): 13 s (54 k-points, bands at 14 k-points) and 36 s (432 k-points, bands at 8 k-points) on 4 vCPUs (Intel Xeon).", "r²SCAN+U+SOC single point with band energies (11 atoms, 54 k-points, bands at 14 k-points): 18 s on 4 vCPUs (Intel Xeon).", "Together these used 55 vCPU-minutes."]}}